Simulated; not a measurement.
{"material": "amorphous Sb₃₀As₂₂Se₃₁Te₁₇", "family": "selector and phase-change alloys", "design": {"base": "As", "second": "Te", "second_percent": 17, "third": "Se", "third_percent": 31, "fourth": "Sb", "fourth_percent": 30}, "nominal_atomic_percent": {"As": 22.0, "Sb": 30.0, "Se": 31.0, "Te": 17.0}, "method": "A learned potential (a NEP) cooled 6 melts of about 100 atoms (starting temperature 1200 K) at 0.7 K/ps, under 0.3 GPa, and another, PET-MAD, annealed them. r²SCAN+rVV10 then relaxed each glass's atoms and volume at 0 K. The melts were cooled under a load, which was chosen to bring six trial glasses near their measured densities. So fast a quench leaves more disorder than a real glass has, and the composition may really crystallise or unmix. VASP then calculated the cells in r²SCAN+rVV10 at one k-point, without spin. A cell counts as relaxed if no force is over 0.15 eV/Å. A learned potential proposes how the ions follow a strain or a field, and directions in which it slides are pinned. That can leave one cell's modulus a fifth too high. The moduli are Voigt's averages, an upper bound. Neighbours are counted within 0.4 Å of the sum of their covalent radii but not across four-membered rings, and their means are over the atoms. The mean bond length averages each kind of bond's median. The formation energy is from the elements' crystals and molecules, whose runs had their own cutoff and k-meshes, with no correction. The electrons' responses are plain r²SCAN's. The spectrum is of independent electrons on a finer mesh, with the empty bands raised by HSE06's shift. Tauc's line is fitted where α is 100,000 to 400,000 per cm. The index is at 1550 nm, from that spectrum alone. The index leaves out the defects' absorption, below the Tauc gap or under 0.25 eV in r²SCAN. A nearly gapless cell's index can be a fifth from the others'.", "check_against_measurements": {"summary": "Against measurements on chalcogenide films and glasses, this method's mean error, and its root-mean-square error in a change, were: density 3% low and 4% (32 cases, and 1 with no value); Young's modulus 14% low and 20% (32 cases); index 7% high and 11% (18 cases); dielectric constant κ 4% high and 24% (8 cases, and 2 with no value); Tauc gap 22% low and 29% (27 cases). Over amorphous materials of all sorts, they were 1% high and 2% for 50 bond lengths, and 1% high and 13% for 53 coordination numbers. Between like materials the Tauc gap did no better than predicting no change. There were too few cases to judge dielectric constant κ. No formation energy or thermal conductivity was compared.", "properties": {"density": {"bar": "met", "least_change_taken_as_resolved": "10%"}, "Young's modulus": {"bar": "missed, with an error in a change of 20%, against a bar of 13% and 44% for predicting no change", "least_change_taken_as_resolved": "22%"}, "refractive index": {"bar": "missed, with an error in a change of 11%, against a bar of 3.5% and 22% for predicting no change", "least_change_taken_as_resolved": "13%"}, "mean bond length": {"bar": "missed, with an error in a change of 2.7% among films, against a bar of 2% and 22% for predicting no change", "least_change_taken_as_resolved": "4%"}, "mean coordination number": {"bar": "missed, with an error in a change of 13% (15% among films), against a bar of 10% and 69% for predicting no change", "least_change_taken_as_resolved": "17%"}}, "failed": {"Tauc gap, between like materials": "an error in a change of 29%, against a bar of 9% and 24% for predicting no change"}}, "remarks": ["Tauc's line is fitted to the cells' mean r²SCAN spectrum of independent electrons, raised by that much, where α is 100,000 to 400,000 cm⁻¹."], "density_g_per_cm3": {"mean": 5.274, "standard_error": 0.024, "cells": 6}, "youngs_modulus_gpa": {"mean": 19.267, "standard_error": 0.755, "cells": 6}, "refractive_index": {"mean": 3.92, "standard_error": 0.069, "cells": 4}, "static_dielectric_constant": {"mean": 25.154, "standard_error": 1.93, "cells": 2}, "tauc_gap_ev": {"mean": 0.927, "standard_error": 0.015, "cells": 4}, "mean_coordination": {"mean": 2.63, "standard_error": 0.016, "cells": 6}, "mean_bond_length_angstrom": {"mean": 2.663, "standard_error": 0.002, "cells": 6}, "formation_energy_ev_per_atom": {"mean": -0.04, "standard_error": 0.004, "cells": 6}, "reuss_lower_bound_on_youngs_modulus_gpa": 16.527, "neighbours": {"As": {"As": {"number": 1.394, "median_distance_angstrom": 2.491}, "Sb": {"number": 0.636, "median_distance_angstrom": 2.72}, "Se": {"number": 0.568, "median_distance_angstrom": 2.416}, "Te": {"number": 0.455, "median_distance_angstrom": 2.647}}, "Sb": {"As": {"number": 0.467, "median_distance_angstrom": 2.72}, "Sb": {"number": 0.156, "median_distance_angstrom": 2.942}, "Se": {"number": 1.683, "median_distance_angstrom": 2.638}, "Te": {"number": 0.878, "median_distance_angstrom": 2.876}}, "Se": {"As": {"number": 0.403, "median_distance_angstrom": 2.416}, "Sb": {"number": 1.629, "median_distance_angstrom": 2.638}}, "Te": {"As": {"number": 0.588, "median_distance_angstrom": 2.647}, "Sb": {"number": 1.549, "median_distance_angstrom": 2.876}}}, "spectrum": {"note": "Near and below the gap it includes the defect states that so fast a quench leaves.", "photon_energy_ev": [0.4, 0.9, 1.4, 1.9, 2.4, 2.9, 3.4, 3.9], "epsilon_2": [0.003, 1.263, 4.882, 10.825, 14.377, 15.688, 15.377, 14.106]}, "notes_on_the_results": {"remarks": ["Cell 1 gave no response to a field. Its Born charges missed their sum rule by over 0.1 e an atom, as a stalled run's can, and it is left out.", "Cell 2 gave no response to a field. The electrons didn't reach self-consistency.", "HSE06's highest filled and lowest empty levels at Γ, which may be a defect's, lie 0.65, 0.98, 1.07, 0.91 eV apart in the cells. It puts the six levels on each side of the gap 0.32 eV further apart, on average, than r²SCAN does.", "The cells' own indices are 4.113, 3.895, 3.808, 3.857, and those cells' mean density is 5.298 g/cm³."]}, "run_times": ["melt and quench on a learned NEP in LAMMPS, and an anneal on PET-MAD-S 1.6, 6 runs (100 atoms): 1,013 to 1,378 s each on 4 vCPUs (AMD EPYC).", "r²SCAN+rVV10 relaxation in VASP, 6 runs (100 atoms): 688 to 2,828 s each on 16 vCPUs (AMD EPYC).", "r²SCAN response to a field in VASP, 3 runs (100 atoms): 1,413 to 8,298 s each on 16 vCPUs (AMD EPYC, Intel Xeon).", "r²SCAN+rVV10 elastic constants in VASP, 6 runs (100 atoms): 851 to 2,918 s each on 16 vCPUs (AMD EPYC).", "HSE06 levels in VASP, 4 runs (100 atoms): 197 to 823 s each on 16 vCPUs (AMD EPYC).", "r²SCAN optical spectrum in VASP, 4 runs (100 atoms): 404 to 1,148 s each on 16 vCPUs (AMD EPYC, Intel Xeon).", "r²SCAN response to a field in VASP, with no result: 4,417 s on 16 vCPUs (Intel Xeon).", "r²SCAN+rVV10 force constants in VASP, 2 runs (100 atoms): 528 to 612 s each on 16 vCPUs (AMD EPYC)."]}